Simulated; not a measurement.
{"formula": "CdTiTeO6", "space_group": "P-31c", "property": "band gap", "method": {"name": "HSE06, without phonons or spin–orbit coupling, but for the values that name the coupling", "program": "dft", "known_error": "In our tests on 25 oxides of early transition metals to which it gave 2 to 4 eV, HSE06 missed the measured gap, mostly an edge of absorption, by 0.4 eV on average, and was usually too wide."}, "notes": ["The change that spin–orbit coupling makes to the gap is from HSE06 made self-consistent with it."], "structure": {"cell": {"a": 5.162, "c": 9.61}, "sites": [["Cd", "2b", 0, 0, 0], ["Ti", "2c", "1/3", "2/3", 0.25], ["Te", "2d", "2/3", "1/3", 0.25], ["O", "12i", 0.0059, 0.3727, 0.6401]], "relaxed_in": "r²SCAN", "starting_structure": "a calculated one from the Alexandria database"}, "values": {"band_gap_eV": 3.96, "gap_type": "indirect", "valence_top_at": "M", "conduction_bottom_at": "Γ", "least_direct_gap_eV": 4.33, "least_direct_gap_at": "Γ", "band_gap_with_spin_orbit_eV": 3.96, "least_direct_gap_with_spin_orbit_eV": 4.33}, "ground_state": {"method": "r²SCAN", "program": "dft", "energy_above_hull_meV_per_atom": 0, "band_gap_eV": 2.81, "band_gap_with_spin_orbit_eV": 2.81, "magnetic_order": "none"}, "run_times": {"this_property": ["HSE06 single point with band energies (18 atoms, 48 k-points, bands at 2 k-points): 23 s on 16 vCPUs (Intel Xeon).", "HSE06 single point (18 atoms, 32 k-points): 22 s on 16 vCPUs (Intel Xeon).", "HSE06+SOC single point (18 atoms, 32 k-points): 2.0 min on 16 vCPUs (Intel Xeon).", "Together these used 43 vCPU-minutes."]}}